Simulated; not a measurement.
{"formula": "TaCo4B2", "space_group": "Cmmm", "property": "relaxed structure and formation energy", "method": {"name": "r²SCAN", "program": "dft", "known_error": "On magnetic metals in our tests, it missed measured formation enthalpies by 0.08 eV per atom and volumes by 2% on average. Its competing phases and elements may have used any of our builds. Put on one zero, their energies agreed within 0.13 meV per atom in nine of ten, but about one magnetic run in fifty ended in another state."}, "notes": ["A learned potential took the relaxation's first steps, and DFT finished it. No distortion of lower symmetry was looked for, except any that an order of spins or orbitals brings, so the crystal may be unstable against one.", "The values with spin–orbit coupling rest on a further run, with no atom moved and the spins started along c. All the others leave it out.", "The hull is built from a list of measured and predicted phases of these elements, in the same method. Most of those were relaxed by a learned potential and then loosely by DFT, which in a few left the potential's cell as it was.", "In our tests the cohesive energies of 22 transition metals missed by 0.4 eV per atom on average, and a compound carries its elements' errors in proportion.", "The states at the Fermi level are averaged over about 0.1 eV.", "A label such as Co1 counts that element's sites, in the structure's order.", "The formation energy is relative to bcc Ta, ferromagnetic fcc Co (lower in r²SCAN than its usual form) and α-rhombohedral B.", "Our list of phases has no other structure of this formula, so none was compared.", "r²SCAN puts the magnetic metals Cr, Fe and Co too low in energy beside many of their compounds, so one that has been made can seem unstable, most of all where that element is among its competing phases. In our tests, the formation energies of CoSb, Co₂P, Zr₂Co, HfCo₂, FeGe, FeSi and Cr₃Si lay about 0.1 to 0.2 eV per atom above measured ones, but those of Pt's alloys with Cr or Fe (CrPt₃, FePt, FePt₃ and Fe₃Pt) lay about as far below.", "r²SCAN can give a metal moments that are too large, or that the real one lacks, and can choose the wrong order."], "values": {"formation_energy_eV_per_atom": -0.269, "energy_above_hull_meV_per_atom": 91, "cohesive_energy_eV_per_atom": 5.87, "band_gap_eV": 0.0, "states_at_fermi_level_per_eV_per_atom": 0.51, "unenhanced_sommerfeld_coefficient_mJ_per_K2_per_mol_of_atoms": 1.2, "density_g_per_cm3": 10.54, "volume_Å3_per_atom": 9.86, "magnetic_order": "ferromagnetic", "kind_of_order_is_decided_in_this_method": true, "net_moment_μB_per_formula_unit": 5.48, "formation_energy_with_spin_orbit_eV_per_atom": -0.267, "band_gap_with_spin_orbit_eV": 0.0, "states_at_fermi_level_with_spin_orbit_per_eV_per_atom": 0.5, "dimensions_of_bonding": 3, "is_polar": false, "nearest_neighbours_Å": {"B–B": 1.74, "Co–B": 2.11, "Ta–B": 2.53}, "neighbours": {"Ta": "8 B at 2.53 Å, 8 Co (4 at 2.73 and 4 at 2.76 Å) and 4 Ta (2 at 3.36 and 2 at 3.37 Å)", "Co1": "2 B at 2.14 Å (104° apart), 8 Co (4 at 2.38, 2 at 2.40 and 2 at 2.43 Å) and 2 Ta at 2.76 Å", "Co2": "2 B at 2.11 Å (105° apart), 8 Co (4 at 2.38, 2 at 2.43 and 2 at 2.46 Å) and 2 Ta at 2.73 Å", "B": "1 B at 1.74 Å, 4 Co (2 at 2.11 and 2 at 2.14 Å) and 4 Ta at 2.53 Å"}, "lowest_mixture_of_other_formulas": [{"formula": "TaCoB2", "space_group": "Pnma", "share_of_atoms": 0.571, "formation_energy_eV_per_atom": -0.63, "structure_is_from": "our own calculations"}, {"formula": "Co", "share_of_atoms": 0.429}], "energy_above_that_mixture_meV_per_atom": 91}, "structure": {"cell": {"a": 3.363, "b": 12.197, "c": 3.367}, "sites": [["Ta", "2a", 0, 0, 0], ["Co", "4i", 0, 0.3201, 0], ["Co", "4j", 0, 0.1766, 0.5], ["B", "4j", 0, 0.4285, 0.5]], "relaxed_in": "r²SCAN", "before_relaxation": {"source": "a calculated one from the Alexandria database", "space_group": "Cmmm", "cell": {"a": 3.385, "b": 12.095, "c": 3.382}, "sites": [["Ta", "2a", 0, 0, 0], ["Co", "4i", 0, 0.3244, 0], ["Co", "4j", 0, 0.1757, 0.5], ["B", "4j", 0, 0.4265, 0.5]]}}, "run_times": {"relaxation_and_ground_state": ["The learned potential PET-OMat, first guess at the structure, which DFT may not use (7 atoms): 11 s on 4 vCPUs (Intel Xeon).", "r²SCAN single point, 6 runs (7 atoms): from 12 s (672 k-points, light settings) to 45 s (672 k-points, spin-polarised, light settings) on 4 vCPUs (Intel Xeon), summing to 2.1 min.", "r²SCAN single point, 22 runs (spin-polarised): from 8 s to 96 s (both of those: 14 atoms, 336 k-points, light settings) on 16 vCPUs, summing to 8.2 min.", "r²SCAN relaxation, 9 runs (spin-polarised): from 11 s (7 atoms, 512 k-points, 6 steps) to 58 s (14 atoms, 640 k-points, 4 steps) on 16 vCPUs, summing to 3.8 min.", "r²SCAN relaxation (7 atoms, 540 k-points, 7 steps): 40 s on 4 vCPUs (Intel Xeon).", "r²SCAN single point, 2 runs (7 atoms, 672 k-points, spin-polarised, light settings): 2.0 to 5.8 min each on 4 vCPUs (Intel Xeon).", "r²SCAN single point (14 atoms, 336 k-points, spin-polarised, light settings): 14 s on 16 vCPUs (AMD EPYC).", "r²SCAN relaxation, 2 runs (7 atoms, 540 k-points, spin-polarised, 14 steps): 4.1 to 9.1 min each on 16 vCPUs.", "r²SCAN single point with band energies (7 atoms, 1,280 k-points, bands at 506 k-points, spin-polarised): 20 s on 16 vCPUs (Intel Xeon).", "r²SCAN single point with density of states (7 atoms, 288 k-points, 2,304-point k-mesh for the density of states, spin-polarised): 9 s on 16 vCPUs (Intel Xeon).", "r²SCAN+SOC single point with density of states (7 atoms, 288 k-points, 2,304-point k-mesh for the density of states): 45 s on 16 vCPUs (Intel Xeon).", "Together these used 7.8 vCPU-hours."]}}